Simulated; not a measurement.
{"formula": "Hf4FePd", "space_group": "P4/mcc", "property": "relaxed structure and formation energy", "method": {"name": "r²SCAN", "program": "dft", "known_error": "On magnetic metals in our tests, it missed measured formation enthalpies by 0.08 eV per atom and volumes by 2% on average. Its competing phases and elements may have used any of our builds. Put on one zero, their energies agreed within 0.13 meV per atom in nine of ten, but about one magnetic run in fifty ended in another state."}, "notes": ["A learned potential took the relaxation's first steps, and DFT finished it. No distortion of lower symmetry was looked for, except any that an order of spins or orbitals brings, so the crystal may be unstable against one.", "The values with spin–orbit coupling rest on a further run, with no atom moved and the spins started along c. All the others leave it out.", "The hull is built from a list of measured and predicted phases of these elements, in the same method. Most of those were relaxed by a learned potential and then loosely by DFT, which in a few left the potential's cell as it was.", "In our tests the cohesive energies of 22 transition metals missed by 0.4 eV per atom on average, and a compound carries its elements' errors in proportion.", "The states at the Fermi level are averaged over about 0.1 eV.", "The formation energy is relative to hcp Hf, ferromagnetic bcc Fe and fcc Pd (ferromagnetic in r²SCAN, unlike the real metal; the moments lower that metal by about 10 meV per Pd atom).", "Our list of phases has no other structure of this formula, so none was compared.", "r²SCAN puts the magnetic metals Cr, Fe and Co too low in energy beside many of their compounds, so one that has been made can seem unstable, most of all where that element is among its competing phases. In our tests, the formation energies of CoSb, Co₂P, Zr₂Co, HfCo₂, FeGe, FeSi and Cr₃Si lay about 0.1 to 0.2 eV per atom above measured ones, but those of Pt's alloys with Cr or Fe (CrPt₃, FePt, FePt₃ and Fe₃Pt) lay about as far below.", "r²SCAN can give a metal moments that are too large, or that the real one lacks, and can choose the wrong order."], "caution": "Some of these results are doubtful; see the notes after them.", "values": {"formation_energy_eV_per_atom": -0.24, "energy_above_hull_meV_per_atom": 81, "cohesive_energy_eV_per_atom": 5.94, "band_gap_eV": 0.0, "states_at_fermi_level_per_eV_per_atom": 1.03, "unenhanced_sommerfeld_coefficient_mJ_per_K2_per_mol_of_atoms": 2.43, "density_g_per_cm3": 12.82, "volume_Å3_per_atom": 18.91, "magnetic_order": "antiferromagnetic", "kind_of_order_is_decided_in_this_method": false, "net_moment_μB_per_formula_unit": 0.0, "formation_energy_with_spin_orbit_eV_per_atom": -0.245, "band_gap_with_spin_orbit_eV": 0.0, "states_at_fermi_level_with_spin_orbit_per_eV_per_atom": 1.03, "dimensions_of_bonding": 3, "is_polar": false, "nearest_neighbours_Å": {"Hf–Fe": 2.65, "Pd–Pd": 2.77}, "neighbours": {"Hf": "2 Fe at 2.65 Å, 2 Pd at 2.85 Å and 11 Hf at 3.08 to 3.63 Å", "Fe": "8 Hf at 2.65 Å and 2 Fe at 2.77 Å", "Pd": "2 Pd at 2.77 Å and 8 Hf at 2.85 Å"}, "lowest_mixture_of_other_formulas": [{"formula": "Hf2Pd", "space_group": "I4/mmm", "share_of_atoms": 0.5, "formation_energy_eV_per_atom": -0.514, "structure_is_from": "the Materials Project"}, {"formula": "HfFe2", "space_group": "Fd-3m", "share_of_atoms": 0.25, "formation_energy_eV_per_atom": -0.256, "structure_is_from": "the Materials Project"}, {"formula": "Hf", "share_of_atoms": 0.25}], "energy_above_that_mixture_meV_per_atom": 81}, "structure": {"cell": {"a": 6.396, "c": 5.547}, "sites": [["Hf", "8m", 0.1557, 0.3167, 0], ["Fe", "2a", 0, 0, 0.25], ["Pd", "2c", 0.5, 0.5, 0.25]], "relaxed_in": "r²SCAN", "before_relaxation": {"source": "a calculated one from the Alexandria database", "space_group": "P4/mcc", "cell": {"a": 6.409, "c": 5.571}, "sites": [["Hf", "8m", 0.1556, 0.315, 0], ["Fe", "2a", 0, 0, 0.25], ["Pd", "2c", 0.5, 0.5, 0.25]]}}, "notes_on_the_results": {"notes": ["The magnetic order is undecided, since the lowest states are too close to rank with confidence."]}, "run_times": {"relaxation_and_ground_state": ["The learned potential PET-OMat, first guess at the structure, which DFT may not use (12 atoms): 9 s on 4 vCPUs (AMD EPYC).", "r²SCAN single point, 10 runs (12 atoms): from 14 s (160 k-points, light settings) to 70 s (144 k-points, spin-polarised, light settings) on 4 vCPUs (Intel Xeon), summing to 7.0 min.", "r²SCAN single point, 12 runs (24 atoms, spin-polarised): from 34 s (64 k-points, light settings) to 2.2 min (192 k-points) on 16 vCPUs (Intel Xeon), summing to 14 min.", "r²SCAN relaxation, 8 runs: from 7 s (12 atoms, 160 k-points, 4 steps) to 3.4 min (24 atoms, 80 k-points, spin-polarised, 8 steps) on 16 vCPUs, summing to 12 min.", "r²SCAN single point with band energies (24 atoms, 192 k-points, bands at 73 k-points, spin-polarised): 3.4 min on 16 vCPUs (Intel Xeon).", "r²SCAN single point with density of states (24 atoms, 54 k-points, 432-point k-mesh for the density of states, spin-polarised): 92 s on 16 vCPUs (Intel Xeon).", "r²SCAN+SOC single point with density of states (24 atoms, 54 k-points, 432-point k-mesh for the density of states): 8.9 min on 16 vCPUs (Intel Xeon).", "Together these used 11 vCPU-hours."]}}